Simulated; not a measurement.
{"formula": "VO(PO4)", "space_group": "Cc", "property": "Seebeck coefficient against doping and temperature", "of": {"carriers": "electrons"}, "method": {"name": "Boltzmann equation at a constant relaxation time, on HSE06's bands with spin–orbit coupling, as our own script fitted them to its levels and r²SCAN's", "program": "The DFT code and BoltzTraP2 26.3.1", "known_error": "In our only tests with gaps over 1 eV in r²SCAN, on three oxides and TiCoSb, whose gaps reach 2.2 eV, it fell short of all 14 measured coefficients, typically by a third."}, "notes": ["BoltzTraP2 interpolated the bands from 262 k-points that symmetry leaves distinct, and misses further points near the edges by about 1 meV.", "Each mass is that of one parabolic band with as many electrons and the same conductivity or Seebeck coefficient.", "The values without an axis are for grains of all orientations side by side. In so low a symmetry the axes are the conductivity's principal ones, which are found anew at each doping and temperature.", "While one sign of carrier conducts, the coefficient depends on how the relaxation time changes with energy, and not on its length. The second set of values has scattering in proportion to the density of states, which in doped crystals missed measurements by more, nearly always falling short, and sometimes had the wrong sign.", "Doping only moves the Fermi level in the static crystal's bands, which is crude at 10²¹ per cm³. Phonon drag and polarons are left out, and whether the crystal can be so doped or so heated isn't calculated.", "The remaining notes are on the crystal's structure and ground state.", "In our tests on thirteen oxides of pentavalent V, the gap in r²SCAN was from 13% narrower than the measured one to 30% wider, and more often wider."], "caution": "Some of these results are doubtful; see the notes after them.", "values": {"net_doping_per_cm3": [1e+18, 1e+19, 1e+20, 1e+21], "seebeck_coefficient_microvolt_per_K": {"300 K": [-638, -441, -255, -131], "600 K": [-766, -568, -372, -190], "900 K": [-809, -610, -412, -217]}, "seebeck_coefficient_with_scattering_by_density_of_states_microvolt_per_K": {"300 K": [-548, -351, -164, -42], "600 K": [-677, -479, -286, -130], "900 K": [-751, -552, -356, -177]}, "seebeck_coefficient_by_axis_microvolt_per_K": {"best conducting": {"300 K": [-630, -433, -246, -125], "600 K": [-758, -560, -365, -206], "900 K": [-823, -624, -426, -228]}, "second": {"300 K": [-654, -457, -273, -152], "600 K": [-787, -589, -392, -184], "900 K": [-802, -604, -406, -212]}, "third": {"300 K": [-624, -426, -234, -65], "600 K": [-707, -509, -312, -123], "900 K": [-753, -554, -356, -163]}}, "conductivity_over_relaxation_time_1e18_per_ohm_m_s": {"300 K": [0.011, 0.11, 1.0, 8.2], "600 K": [0.0081, 0.081, 0.8, 7.3], "900 K": [0.0068, 0.068, 0.68, 6.4]}, "conductivity_over_relaxation_time_by_axis_1e18_per_ohm_m_s": {"best conducting": {"300 K": [0.016, 0.16, 1.5, 11], "600 K": [0.011, 0.11, 1.1, 10], "900 K": [0.0098, 0.098, 0.98, 9.5]}, "second": {"300 K": [0.012, 0.12, 1.2, 11], "600 K": [0.011, 0.11, 1.1, 9.8], "900 K": [0.0092, 0.092, 0.91, 8.5]}, "third": {"300 K": [0.0041, 0.04, 0.39, 2.4], "600 K": [0.0022, 0.022, 0.21, 1.6], "900 K": [0.0014, 0.014, 0.14, 1.1]}}, "fermi_level_above_the_conduction_band_bottom_eV": {"300 K": [-0.12, -0.06, 0.0, 0.09], "600 K": [-0.32, -0.2, -0.08, 0.06], "900 K": [-0.54, -0.37, -0.19, 0.01]}, "conductivity_mass_in_electron_masses": {"300 K": [2.6, 2.7, 2.8, 3.4], "600 K": [3.5, 3.5, 3.5, 3.9], "900 K": [4.1, 4.1, 4.2, 4.4]}, "seebeck_mass_in_electron_masses": {"300 K": [3.1, 3.1, 3.3, 5.1], "600 K": [4.1, 4.1, 4.2, 4.4], "900 K": [3.8, 3.8, 3.8, 3.7]}, "highest_power_factor_over_relaxation_time_1e10_W_per_m_K2_s": {"300 K": 14, "600 K": 26, "900 K": 30}, "doping_at_that_power_factor_per_cm3": {"300 K": 1e+21, "600 K": 1e+21, "900 K": 1e+21}, "seebeck_coefficient_at_that_power_factor_microvolt_per_K": {"300 K": -131, "600 K": -190, "900 K": -217}, "gap_of_these_bands_eV": 3.31}, "structure": {"cell": {"a": 7.241, "b": 6.946, "c": 7.253, "beta": 116.2}, "sites": [["V", "4a", 0, 0.2308, 0], ["P", "4a", 0.2084, 0.3753, 0.7094], ["O", "4a", 0.0482, 0.4936, 0.0433], ["O", "4a", 0.0989, 0.2445, 0.7983], ["O", "4a", 0.1932, 0.1548, 0.1932], ["O", "4a", 0.3059, 0.2461, 0.6056], ["O", "4a", 0.3739, 0.4956, 0.8789]], "relaxed_in": "r²SCAN", "starting_structure": "a calculated one from the Materials Project"}, "ground_state": {"method": "r²SCAN", "program": "dft", "energy_above_hull_meV_per_atom": 0, "magnetic_order": "none"}, "notes_on_the_results": {"notes": ["The bands are r²SCAN's, corrected by a fit to HSE06's own levels at 44 k-points. Near the edges the fit misses a point that is left out of it by about 2 meV, on average.", "The bands have a gap of 3.31 eV, against a gap of 2.03 eV in r²SCAN with spin–orbit coupling.", "Within 0.3 eV of their bottom, the conduction bands have minima at Γ (one valley) and at the zone-boundary point k = (0, 0, 0.5) (one valley, 0.17 eV higher). Here k is in the reciprocal axes of the conventional cell. Valleys with a barrier of under 15 meV between them count as one.", "The highest power factor is sought among the dopings of 10¹⁷ to 10²¹ per cm³ that give the coefficient the carriers' own sign, and leave the Fermi level within 0.5 eV of the gap. At 300, 600 and 900 K it is still rising at one of those limits."]}, "run_times": {"this_property": ["r²SCAN+SOC single point with band energies, 5 runs (14 atoms, 75 k-points): from 13 s (bands at 12 k-points) to 32 s (bands at 114 k-points) on 16 vCPUs (AMD EPYC), summing to 1.9 min.", "Gaussian-process model of a hybrid's correction to the bands, 3 runs: 2 to 3 s each on 4 vCPUs (AMD EPYC), summing to 7 s.", "HSE06+SOC single point with band energies, 2 runs (14 atoms, 30 k-points, light settings): 1.7 min (bands at 14 k-points) and 2.3 min (bands at 18 k-points) on 16 vCPUs (AMD EPYC).", "BoltzTraP2, band interpolation and Boltzmann transport (14 atoms, 18 bands, 262 irreducible k-points): 6 s on 4 vCPUs (AMD EPYC).", "BoltzTraP2, band interpolation and search for valleys (14 atoms, 18 bands, 262 irreducible k-points): 3 s on 4 vCPUs (AMD EPYC).", "Together these used 96 vCPU-minutes."]}}